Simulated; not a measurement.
{"formula": "Ca6Ag5Sb", "space_group": "Immm", "property": "optical response and colour of a metal", "method": {"name": "r²SCAN", "program": "dft", "known_error": "In our tests on 21 metals, its reflectance near 633 nm missed the measured one by 4 percentage points in the median, but by 19 to 28 in copper, TiN and AuAl₂, and in an earlier test by 38 in VN."}, "notes": ["The spectrum is that of independent particles, without local fields or spin–orbit coupling. The free electrons' damping isn't calculated, but taken as 0.1 eV. The transitions between bands are smeared by 0.1 eV, and their lifetimes, which would smooth peaks and dips, are left out.", "A reflectance is a flat surface's at normal incidence, and the colour is that of its mirror reflection in daylight. They and ε are means over polarisations. The film is free-standing and has that mean ε, and the sunlight is AM1.5G. The sphere is far smaller than the wavelength, and a value for a range is a mean over photon energy.", "r²SCAN puts the filled d bands of Ag too high, so any transitions from them begin too low, in a true metal by some tenths of an eV.", "The lowest plasmon is taken as the first energy at which ε₁ rises through zero with an ε₂ under 2, or under 5 if that zero is sharp. The strongest peak of energy loss can lie far higher. Over 8 eV ε₁ often grazes zero, so the plasmon can be many eV wide, and another zero could have counted. Its energy hasn't been tested against measurement."], "values": {"unscreened_plasma_energy_of_free_electrons_eV": 3.59, "least_unscreened_plasma_energy_over_polarisations_eV": 2.9, "polarisation_of_plasmon_and_onset": "along b", "lowest_plasmon_eV": 10.31, "interband_onset_eV": null, "reflectance_percent": {"450 nm": 51, "550 nm": 53, "633 nm": 54, "650 nm": 54}, "permittivity_at_633_nm": {"ε1": -4.1, "ε2": 11}, "interband_ε2": {"0.5 eV": 57, "0.75 eV": 36, "1 eV": 28, "1.25 eV": 17, "1.5 eV": 11, "2 eV": 11, "3 eV": 5.6, "5 eV": 3.9}, "plasmonic_quality_−ε1/ε2_at_633_nm": 0.36, "colour_CIELAB": {"L*": 78, "a*": 0, "b*": 2, "C*": 2}, "sunlight_absorbed_by_an_opaque_piece_percent": 40, "daylight_through_a_10_nm_film_percent": 40, "width_of_hyperbolic_range_eV": 0.0, "absorption_of_a_small_sphere_in_water_um2_per_um3": {"400 to 700 nm": 33, "700 to 1350 nm": 8.1}, "mean_interband_ε2_from_800_to_2500_nm": 27}, "structure": {"cell": {"a": 5.186, "b": 7.476, "c": 15.852}, "sites": [["Ca", "4g", 0, 0.247, 0], ["Ca", "8l", 0, 0.2502, 0.3333], ["Ag", "2b", 0, 0.5, 0.5], ["Ag", "4i", 0, 0, 0.1659], ["Ag", "4j", 0.5, 0, 0.3235], ["Sb", "2c", 0.5, 0.5, 0]], "relaxed_in": "r²SCAN", "starting_structure": "a calculated one from the Alexandria database"}, "ground_state": {"method": "r²SCAN", "program": "dft", "energy_above_hull_meV_per_atom": 52, "magnetic_order": "none"}, "notes_on_the_results": {"notes": ["The free electrons' plasma energy is 3.59 eV (3.8 along a, 4.0 along b and 2.9 along c). The plasmon is given for light polarised along b, where the crystal conducts best. That polarisation's ε₁ first rises through zero at 4.87 eV, but with an ε₂ of 3.5 that is too damped to count as a plasmon. With such a loss a zero counts only if its width is under a fifth of its energy, and this one's width is more than that energy. The lowest zero that is sharp, or has little loss, is the plasmon at 10.31 eV.", "Up to 8 eV, the mean ε₂ of the transitions between bands has a local peak of 4.9 at 4.1 eV. For light polarised along b, the ε₂ of the transitions between bands is already over 1 at 0.3 eV, the lowest energy that is looked at, so no onset is given. A clear window, in which it stays under 1 just above the plasmon, is looked for only where the plasmon lies under 5 eV.", "At 633 nm, depending on the polarisation, it reflects 58% along a, 53% along b and 51% along c, a contrast of 7 points.", "Between 0.5 and 5 eV, a small sphere of it in water absorbs with its most prominent peak at 3.43 eV, where its cross-section for each volume is 72 μm² per μm³ and ε is −2.0 + 4.4i for the polarisation that absorbs most. The sphere's plasmon needs ε₁ near −3.5 and a small ε₂.", "From 4.87 eV to 5.77 eV, ε₁ is negative for one polarisation and positive for another, and that is the widest of several such stretches. But to count as hyperbolic it has to be larger in size than ε₂ in both, and no such range is 0.05 eV wide. Within that stretch it comes nearest at 5.40 eV, where ε is −0.20 + 3.8i along a, 0.52 + 3.8i along b and −0.57 + 3.6i along c."]}, "run_times": {"this_property": ["r²SCAN single point with independent-particle optics (12 atoms, 192 k-points, 96-point k-mesh for the optics, 202 bands, k·p interpolation between the k-points): 3.1 min on 4 vCPUs (AMD EPYC)."]}}